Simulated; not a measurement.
{"series": "A metal's adatom takes a ligand from the terrace and desorbs (the metal and its face: Ir on Ir(111); the atoms of that element that it already has: 1; its other ligands, which are O atoms: 0; the atoms of that element on the cell's terrace: 4)", "what_changes": "the element that it takes", "about": "These values are gathered from the members' own records, and the series may have further members that aren't given here. A pair of members is compared in the methods that have both. The methods disagree on it if two put it in opposite orders, each by more than any stated margin, and it's otherwise too close to tell if one is within that margin. Signs are counted likewise. A percentage is null where the mean size is within the margin. Agreement between methods doesn't show that they're right.", "quantities": [{"quantity": "the barrier to the ligand's uptake, from the lowest earlier minimum, in eV", "methods_and_checks": ["Plane-wave PAW DFT on slabs in the DFT code, with no zero-point terms. A learned potential proposed the structures, r²SCAN+rVV10 converged them, and any other method is a single point on those. This sort of step hasn't been checked against measurements. In a related check of 14 measured bonds of H, O, Cl and I atoms to metals, r²SCAN+rVV10 overbound by a mean 12% (28% in the four with a halogen), where RPBE erred by 5%. RPBE has no dispersion term, so can put a state that dispersion binds, as it does a large adsorbed molecule, far too high. The methods' agreement is therefore also counted without it. Each member's path starts from just one arrangement. So a difference of several tenths of an eV, or as much as a barrier itself, may only reflect the side from which the ligand comes, or a missed path."], "members": [{"member": "O", "note": "Its own record lists a doubt. It counts from a form of the surface 0.15 eV below the prepared one. The barrier counts from before a move of 4.1 Å to the path's start, whose own saddle wasn't located. Its path ends 0.51 eV above the lowest adsorbed product found. ", "r²SCAN+rVV10": 0.98, "rev-vdW-DF2": 0.87, "RPBE": 0.86}, {"member": "F", "note": "Its own record lists a doubt. The barrier counts from before a move of 4.7 Å to the path's start, whose own saddle wasn't located. Its path ends 0.16 eV above the lowest adsorbed product found. ", "r²SCAN+rVV10": 0.73, "rev-vdW-DF2": 0.71, "RPBE": 0.67}, {"member": "Br", "note": "Its own record lists a doubt. The barrier's saddle is that of the approach across the terrace, with the new bond's atoms still 3.8 Å apart.", "r²SCAN+rVV10": 0.1, "rev-vdW-DF2": 0.08, "RPBE": 0.05}], "agreement": {"margin": 0.03, "all methods but RPBE": {"on_each_member's_sign": {"agree": 3, "disagree": 0}, "on_each_pair's_order": {"agree": 3, "disagree": 0}}, "all methods": {"on_each_member's_sign": {"agree": 3, "disagree": 0}, "on_each_pair's_order": {"agree": 3, "disagree": 0}}, "rev-vdW-DF2 against r²SCAN+rVV10": {"on_each_member's_sign": {"agree": 3, "disagree": 0}, "on_each_pair's_order": {"agree": 3, "disagree": 0}, "mean_difference": -0.05, "mean_absolute_difference_as_percent_of_the_mean_size": 8.3, "mean_absolute_difference_in_changes_between_members_as_percent_of_their_mean_size": 10.2}, "RPBE against r²SCAN+rVV10": {"on_each_member's_sign": {"agree": 3, "disagree": 0}, "on_each_pair's_order": {"agree": 3, "disagree": 0}, "mean_difference": -0.0767, "mean_absolute_difference_as_percent_of_the_mean_size": 12.7, "mean_absolute_difference_in_changes_between_members_as_percent_of_their_mean_size": 8.0}}}, {"quantity": "the reaction energy of the ligand's uptake, to the lowest adsorbed product found, in eV", "methods_and_checks": ["Plane-wave PAW DFT on slabs in the DFT code, with no zero-point terms. A learned potential proposed the structures, r²SCAN+rVV10 converged them, and any other method is a single point on those. This sort of step hasn't been checked against measurements. In a related check of 14 measured bonds of H, O, Cl and I atoms to metals, r²SCAN+rVV10 overbound by a mean 12% (28% in the four with a halogen), where RPBE erred by 5%. RPBE has no dispersion term, so can put a state that dispersion binds, as it does a large adsorbed molecule, far too high. The methods' agreement is therefore also counted without it."], "members": [{"member": "O", "note": "Its own record lists a doubt. It counts from a form of the surface 0.15 eV below the prepared one.", "r²SCAN+rVV10": -0.03, "rev-vdW-DF2": -0.09, "RPBE": -0.17}, {"member": "F", "note": "Its own record lists a doubt. r²SCAN+rVV10 chose that product, and in RPBE the path's end is lower.", "r²SCAN+rVV10": 0.55}, {"member": "Br", "note": "Its own record lists a doubt.", "r²SCAN+rVV10": -0.04, "rev-vdW-DF2": -0.06, "RPBE": -0.09}]}, {"quantity": "the desorption energy of the lowest adsorbed product found, in eV", "methods_and_checks": ["Plane-wave PAW DFT on slabs in the DFT code, with no zero-point terms. A learned potential proposed the structures, r²SCAN+rVV10 converged them, and any other method is a single point on those. This sort of step hasn't been checked against measurements. In a related check of 14 measured bonds of H, O, Cl and I atoms to metals, r²SCAN+rVV10 overbound by a mean 12% (28% in the four with a halogen), where RPBE erred by 5%. RPBE has no dispersion term, so can put a state that dispersion binds, as it does a large adsorbed molecule, far too high. The methods' agreement is therefore also counted without it."], "members": [{"member": "O", "note": "Its own record lists a doubt.", "r²SCAN+rVV10": 4.28, "rev-vdW-DF2": 3.86, "RPBE": 2.73}, {"member": "F", "note": "Its own record lists a doubt. r²SCAN+rVV10 chose that product, and in RPBE the path's end is lower.", "r²SCAN+rVV10": 3.79, "rev-vdW-DF2": 3.71}, {"member": "Br", "note": "Its own record lists a doubt.", "r²SCAN+rVV10": 4.74, "rev-vdW-DF2": 4.72, "RPBE": 3.14}]}, {"quantity": "the reaction energy, to the product in the gas, in eV", "methods_and_checks": ["Plane-wave PAW DFT on slabs in the DFT code, with no zero-point terms. A learned potential proposed the structures, r²SCAN+rVV10 converged them, and any other method is a single point on those. This sort of step hasn't been checked against measurements. In a related check of 14 measured bonds of H, O, Cl and I atoms to metals, r²SCAN+rVV10 overbound by a mean 12% (28% in the four with a halogen), where RPBE erred by 5%. RPBE has no dispersion term, so can put a state that dispersion binds, as it does a large adsorbed molecule, far too high. The methods' agreement is therefore also counted without it."], "members": [{"member": "O", "note": "Its own record lists a doubt. It counts from a form of the surface 0.15 eV below the prepared one.", "r²SCAN+rVV10": 4.25, "rev-vdW-DF2": 3.77, "RPBE": 2.56}, {"member": "F", "note": "Its own record lists a doubt.", "r²SCAN+rVV10": 4.34, "rev-vdW-DF2": 4.34, "RPBE": 3.13}, {"member": "Br", "note": "Its own record lists a doubt.", "r²SCAN+rVV10": 4.69, "rev-vdW-DF2": 4.66, "RPBE": 3.05}], "agreement": {"margin": 0.03, "all methods but RPBE": {"on_each_member's_sign": {"agree": 3, "disagree": 0}, "on_each_pair's_order": {"agree": 3, "disagree": 0}}, "all methods": {"on_each_member's_sign": {"agree": 3, "disagree": 0}, "on_each_pair's_order": {"agree": 2, "disagree": 1}}, "rev-vdW-DF2 against r²SCAN+rVV10": {"on_each_member's_sign": {"agree": 3, "disagree": 0}, "on_each_pair's_order": {"agree": 3, "disagree": 0}, "mean_difference": -0.17, "mean_absolute_difference_as_percent_of_the_mean_size": 3.8, "mean_absolute_difference_in_changes_between_members_as_percent_of_their_mean_size": 109.1}, "RPBE against r²SCAN+rVV10": {"on_each_member's_sign": {"agree": 3, "disagree": 0}, "on_each_pair's_order": {"agree": 2, "disagree": 1}, "mean_difference": -1.51, "mean_absolute_difference_as_percent_of_the_mean_size": 34.2, "mean_absolute_difference_in_changes_between_members_as_percent_of_their_mean_size": 109.1}}}]}